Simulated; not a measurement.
{"material": "amorphous La₀.₉Tm₀.₁O₁.₅ on AlGaAs₂", "family": "amorphous insulators on silicon, germanium and other cubic channels", "design": {"channel": "AlGaAs2", "host": "La", "guest": "Tm", "share": 0.1, "nitrogen": 0}, "what": "one cell of amorphous La₀.₉Tm₀.₁O₁.₅", "formula": "La34Tm4O57", "method": "Quenched from the melt with the learned potential PET-MAD, which also gave the vibrations, and relaxed with its cell in r²SCAN (our DFT code). The gap with vibrations is from one snapshot, so its difference from the gap at rest is noisy. A gap is at Γ. It passes over one filled level for every 20 anions, and up to as many empty ones that are spread over fewer than ten atoms. The optical permittivity is from r²SCAN in VASP.", "check_against_measurements": {"summary": "This method failed its check, against internal photoemission from one group on 12 channels and photoemission from seven groups on silicon. Between channels, a change in the insulator's conduction edge over the channel's valence edge was 0.68 eV off (root mean square), where 0.5 was allowed and predicting no change gives 0.70. A change of insulator was 0.69 eV off for electrons, against 0.64, and 0.87 for holes, against 0.92. Without silica, both were about twice as far off as predicting no change. Against internal photoemission, the conduction edges of insulators other than silica lay 0.5 eV too low on silicon, on average, and 0.5 eV too high on germanium. Barriers for holes were 0.7 eV too high on average, and Al₂O₃'s and HfO₂'s on silicon 0.9 to 2.3 eV too high. Nine of the alloy channels weren't compared, SiGe among them. The channel's gap, which the barrier for electrons subtracts, is unchecked, as are the density, the permittivity and the bonds.", "properties": {}}, "known_limit": "Where our DFT code holds a lanthanide's 4f shell in the core, it uses pslibrary's PAW files with an added f projector. That projector was set by agreement with VASP, so a repeat in VASP isn't wholly independent.", "caveats": ["The learned potential treated Tm as Lu. DFT has Tm with its 4f shell in the core, so the edges leave out any 4f levels.", "By our own rule, a cell is partly crystallised if its cations' strongest Bragg peak is over half a perfect crystal's. Glassy ones have 0.15 to 0.4 of it, and some lie between.", "The hybrid's gaps of these glasses can miss those of real films by about 2 eV either way. Silica's is 9.9 eV against a measured 8.9 (Afanas'ev and Stesmans, 2000)."], "quench_ps": 13.8, "partly_crystallised": false, "density_g_cm3": 6.118, "optical_permittivity_zz": 4.055, "gap_ev": {"r2scan": 3.597, "hse06": 4.569, "dielectric_dependent_pbe0": 5.276, "dielectric_dependent_pbe0_with_vibrations": 5.085}, "cations": {"La": {"anions_around": 5.912, "median_bond_angstrom": 2.447}, "Tm": {"anions_around": 5.5, "median_bond_angstrom": 2.213}}, "largest_force_left_ev_angstrom": 0.05, "structure_from_learned_potential": {"lattice_angstrom": [[11.948, 0.0, 0.0], [0.0, 11.948, 0.0], [0.0, 0.0, 11.948]], "sites_fractional": [["O", 0.1698, 0.1991, 0.5144], ["La", 0.6419, 0.696, 0.7108], ["Tm", 0.7271, 0.8187, 0.458], ["O", 0.3768, 0.0142, 0.9701], ["La", 0.4393, 0.8756, 0.4635], ["Tm", 0.0393, 0.3118, 0.4372], ["O", 0.2625, 0.4993, 0.6126], ["O", 0.5903, 0.5212, 0.9365], ["La", 0.9021, 0.5201, 0.7404], ["O", 0.6675, 0.2665, 0.3655], ["La", 0.0283, 0.0199, 0.9787], ["La", 0.7938, 0.5562, 0.014], ["La", 0.2918, 0.1944, 0.9246], ["O", 0.9336, 0.2162, 0.3317], ["O", 0.8408, 0.9211, 0.1104], ["La", 0.0246, 0.5282, 0.2254], ["O", 0.7874, 0.6976, 0.5841], ["La", 0.9692, 0.8354, 0.2314], ["La", 0.6127, 0.9991, 0.7307], ["O", 0.6775, 0.2528, 0.0622], ["O", 0.3637, 0.6754, 0.4517], ["O", 0.0404, 0.3762, 0.7476], ["O", 0.082, 0.6955, 0.3344], ["O", 0.5016, 0.5595, 0.6862], ["La", 0.4896, 0.2053, 0.3274], ["O", 0.3916, 0.0768, 0.4547], ["La", 0.3635, 0.2022, 0.606], ["La", 0.9321, 0.6457, 0.4654], ["La", 0.7745, 0.8451, 0.9366], ["O", 0.7894, 0.7027, 0.3264], ["O", 0.6901, 0.1854, 0.7136], ["Tm", 0.0624, 0.1717, 0.2118], ["O", 0.2104, 0.3627, 0.9792], ["La", 0.6614, 0.9143, 0.2067], ["La", 0.2764, 0.6989, 0.271], ["O", 0.5764, 0.796, 0.3419], ["La", 0.8987, 0.0566, 0.4447], ["O", 0.6427, 0.7273, 0.0954], ["O", 0.0317, 0.0082, 0.5953], ["La", 0.2962, 0.3998, 0.1804], ["O", 0.9217, 0.2334, 0.5571], ["O", 0.3847, 0.3694, 0.3615], ["O", 0.4567, 0.5349, 0.1455], ["O", 0.9497, 0.6754, 0.1039], ["La", 0.422, 0.4905, 0.5138], ["La", 0.7756, 0.2059, 0.8882], ["O", 0.8242, 0.4017, 0.8874], ["O", 0.9122, 0.4266, 0.1111], ["O", 0.9575, 0.1657, 0.8592], ["O", 0.2478, 0.7189, 0.8123], ["O", 0.0372, 0.5425, 0.8976], ["La", 0.0656, 0.1817, 0.6962], ["O", 0.2514, 0.2706, 0.7524], ["La", 0.1872, 0.0051, 0.4631], ["La", 0.6168, 0.6197, 0.2566], ["O", 0.17, 0.0486, 0.8373], ["O", 0.2802, 0.8796, 0.599], ["O", 0.5131, 0.3248, 0.5902], ["O", 0.9554, 0.4627, 0.407], ["O", 0.7331, 0.979, 0.3706], ["O", 0.5569, 0.811, 0.8503], ["O", 0.9068, 0.8573, 0.4694], ["O", 0.4234, 0.0611, 0.7254], ["La", 0.7301, 0.2938, 0.552], ["La", 0.5778, 0.4049, 0.7718], ["O", 0.0321, 0.6695, 0.6389], ["La", 0.2039, 0.459, 0.7952], ["La", 0.0974, 0.7089, 0.9728], ["La", 0.2252, 0.6925, 0.6155], ["O", 0.5943, 0.855, 0.5838], ["La", 0.3115, 0.9211, 0.801], ["O", 0.0538, 0.0193, 0.3144], ["O", 0.7761, 0.8943, 0.7442], ["O", 0.2856, 0.8864, 0.3287], ["La", 0.0089, 0.3441, 0.9651], ["O", 0.7939, 0.6605, 0.8451], ["O", 0.1247, 0.3326, 0.2668], ["La", 0.4781, 0.6862, 0.9869], ["O", 0.4904, 0.2873, 0.912], ["O", 0.6802, 0.0297, 0.9238], ["O", 0.1933, 0.5701, 0.1475], ["Tm", 0.5523, 0.3968, 0.0614], ["O", 0.359, 0.7784, 0.1067], ["O", 0.179, 0.1174, 0.0842], ["La", 0.2957, 0.9592, 0.1428], ["O", 0.977, 0.8518, 0.8842], ["O", 0.5091, 0.0363, 0.1999], ["La", 0.5358, 0.1188, 0.0243], ["O", 0.9411, 0.1892, 0.0877], ["O", 0.6878, 0.4668, 0.1646], ["La", 0.9469, 0.8502, 0.6807], ["O", 0.4402, 0.2701, 0.1415], ["O", 0.7371, 0.4503, 0.6571], ["La", 0.7951, 0.2964, 0.2095], ["O", 0.116, 0.8712, 0.0975]]}, "structure_after_r2scan": {"lattice_angstrom": [[12.013, -0.131, -0.14], [-0.131, 11.931, 0.044], [-0.14, 0.044, 11.953]], "sites_fractional": [["O", 0.1699, 0.1962, 0.516], ["La", 0.642, 0.7032, 0.718], ["Tm", 0.7224, 0.8111, 0.4564], ["O", 0.375, 0.0143, 0.9735], ["La", 0.4417, 0.8799, 0.4643], ["Tm", 0.0405, 0.3096, 0.4365], ["O", 0.2651, 0.5033, 0.6116], ["O", 0.5871, 0.5245, 0.9283], ["La", 0.9016, 0.524, 0.7423], ["O", 0.6679, 0.2648, 0.3644], ["La", 0.0441, 0.0208, 0.9712], ["La", 0.7901, 0.5551, 0.0156], ["La", 0.2954, 0.1998, 0.9254], ["O", 0.9326, 0.215, 0.3272], ["O", 0.8351, 0.9178, 0.1293], ["La", 0.0239, 0.5281, 0.228], ["O", 0.7979, 0.7145, 0.5991], ["La", 0.9811, 0.8378, 0.2339], ["La", 0.6159, 0.9979, 0.7359], ["O", 0.6745, 0.2524, 0.0641], ["O", 0.3627, 0.6793, 0.4533], ["O", 0.0376, 0.3769, 0.744], ["O", 0.0812, 0.6903, 0.3386], ["O", 0.5187, 0.5575, 0.6765], ["La", 0.4876, 0.2131, 0.3239], ["O", 0.3913, 0.0833, 0.4524], ["La", 0.3676, 0.1998, 0.6121], ["La", 0.9267, 0.6422, 0.4675], ["La", 0.7865, 0.8446, 0.9518], ["O", 0.7607, 0.6641, 0.3561], ["O", 0.6925, 0.1886, 0.7225], ["Tm", 0.0596, 0.174, 0.2084], ["O", 0.2092, 0.3652, 0.9762], ["La", 0.6536, 0.919, 0.2093], ["La", 0.2754, 0.7027, 0.2725], ["O", 0.571, 0.796, 0.3389], ["La", 0.8978, 0.0503, 0.4366], ["O", 0.6423, 0.7312, 0.0922], ["O", 0.0253, 0.9988, 0.5919], ["La", 0.2941, 0.404, 0.1734], ["O", 0.9224, 0.2253, 0.5519], ["O", 0.3974, 0.3868, 0.3482], ["O", 0.449, 0.5319, 0.1262], ["O", 0.9452, 0.6775, 0.1055], ["La", 0.4247, 0.4945, 0.5151], ["La", 0.7835, 0.199, 0.8996], ["O", 0.8153, 0.4004, 0.884], ["O", 0.9097, 0.4265, 0.1102], ["O", 0.9636, 0.1638, 0.8577], ["O", 0.2508, 0.7124, 0.8173], ["O", 0.0341, 0.5415, 0.9004], ["La", 0.0652, 0.1792, 0.6943], ["O", 0.2513, 0.2734, 0.7507], ["La", 0.1869, 0.0043, 0.4667], ["La", 0.6039, 0.6156, 0.2535], ["O", 0.176, 0.0464, 0.8343], ["O", 0.2854, 0.8805, 0.6001], ["O", 0.5132, 0.324, 0.5873], ["O", 0.9598, 0.4612, 0.4079], ["O", 0.7229, 0.9793, 0.3798], ["O", 0.5278, 0.8192, 0.837], ["O", 0.9051, 0.8465, 0.4345], ["O", 0.4304, 0.0601, 0.7294], ["La", 0.7354, 0.2876, 0.5518], ["La", 0.5925, 0.4021, 0.7682], ["O", 0.0329, 0.6685, 0.6408], ["La", 0.2025, 0.4593, 0.7902], ["La", 0.1023, 0.7054, 0.978], ["La", 0.225, 0.6935, 0.6145], ["O", 0.5972, 0.855, 0.5841], ["La", 0.325, 0.9141, 0.8061], ["O", 0.057, 0.022, 0.3127], ["O", 0.7765, 0.8966, 0.7596], ["O", 0.2819, 0.888, 0.3323], ["La", 0.0094, 0.3489, 0.9645], ["O", 0.7936, 0.6636, 0.8497], ["O", 0.1234, 0.3362, 0.2659], ["La", 0.4733, 0.6882, 0.9856], ["O", 0.4918, 0.2869, 0.9038], ["O", 0.6818, 0.0238, 0.935], ["O", 0.1879, 0.5758, 0.1442], ["Tm", 0.5475, 0.396, 0.0528], ["O", 0.3662, 0.783, 0.1139], ["O", 0.1811, 0.1226, 0.0853], ["La", 0.3021, 0.9656, 0.1479], ["O", 0.9808, 0.8485, 0.8887], ["O", 0.5052, 0.0435, 0.1992], ["La", 0.5361, 0.118, 0.0191], ["O", 0.937, 0.1897, 0.0821], ["O", 0.681, 0.467, 0.1622], ["La", 0.9408, 0.8435, 0.6886], ["O", 0.4296, 0.27, 0.1301], ["O", 0.7479, 0.449, 0.6443], ["La", 0.7923, 0.3005, 0.2113], ["O", 0.1248, 0.8704, 0.0987]]}, "run_times": ["r²SCAN and HSE06 on the channel's crystal in our DFT code (8 atoms): 41 s on 16 vCPUs (AMD EPYC).", "melt, quench and vibrations of the glass with PET-MAD, 6 runs (95 atoms): 990 to 1,668 s each on 4 vCPUs (AMD EPYC, Intel Xeon).", "r²SCAN relaxation of the glass in our DFT code, 6 runs (95 atoms): 172 to 1,456 s each on 16 vCPUs (AMD EPYC, Intel Xeon).", "levels of the glass in our DFT code, once with HSE06 and twice with dielectric-dependent PBE0, 6 runs (95 atoms): 275 to 495 s each on 16 vCPUs (AMD EPYC, Intel Xeon).", "melt and quench of the insulator on the channel with PET-MAD, 10 runs (220 atoms): 492 to 1,166 s each on 16 vCPUs (AMD EPYC, Intel Xeon).", "r²SCAN relaxation of the stack in our DFT code, 10 runs (220 atoms): 289 to 1,068 s each on 16 vCPUs (AMD EPYC, Intel Xeon)."]}